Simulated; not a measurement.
{"material": "amorphous SiO₂/largely crystalline HfO₂ with an oxide layer of 75% Y and 25% Mo", "family": "dipole layers between amorphous silica and largely crystalline hafnia", "design": {"dopant": "Y", "codopant": "Mo", "share": 25}, "added_cations_1e14_per_cm2": {"Mo": 1.81, "Y": 5.44}, "method": "Learned potentials made this structure. NEP89 quenched the two films, and PET-MAD relaxed them, and then, with every mass set to 25 u, melted the middle of the stack at 5000 K, held it at 3200 K for 4.5 ps, cooled it to 1400 K in 9 ps and then to 100 K, and relaxed it. r²SCAN at 500 eV (PAW, Γ point, dipole correction) then relaxed it for up to 12 steps, towards 0.12 eV/Å. Atoms tagged 0 stayed where the potentials put them, and those tagged 2 moved as one body. The undoped stacks' and crystalline oxides' values were calculated beforehand in the DFT code, with the same PAW files. A threshold shift is the vacuum step of a blank, which is the same stack with a layer of HfO₂, less this stack's.", "check_against_measurements": "This method missed its check: for six elements, differences between mean shifts were 0.32 V off, where 0.25 was allowed and predicting no change gives 0.44. That supports a large change's direction, and not its size. The other quantities are unchecked. No measured shift was compared for Mo. Measured with Y alone, in other stacks: −0.14 V for 0.1 nm of its oxide, and −0.22 V for 0.7 nm (Zheng et al., IEEE Transactions on Electron Devices, 2022).", "limits": "There is no silicon channel, gate metal or fixed charge, and the layer was put at the interface by hand. The potentials have no explicit long-range electrostatics. PET-MAD's energies favour large dipoles more than r²SCAN's do, so it probably exaggerates differences between layers. The slab's free faces can set its gap. The melt's height is fixed by an assumed volume for each oxide, which the added thickness mostly repeats.", "note": "This is one small glass. Its step scatters from glass to glass by 0.6 to 1.2 V, depending on the layer, so only the mean of many is a prediction. A state's shares are as the DFT code divides it among the atoms, and another division would give other shares.", "zero_of_the_shifts": "The blank only adds HfO₂ to HfO₂, which should shift nothing, yet its vacuum step lies 0.26 ± 0.05 V from that of the stack with no layer, for an unknown cause. So the zero of these shifts is unsure by about that much, and those from the blank were mostly more negative than the measured ones.", "threshold_shift_of_all_cells_V": {"mean": -0.419, "standard_error": 0.08, "cells": 128, "mean_from_the_stack_with_no_layer": -0.154}, "r2SCAN": {"vacuum_step_hafnia_less_silica_eV": -0.706, "slab_gap_eV": 2.268, "highest_filled_state_shares": {"Si": 0.0, "O": 0.95, "Hf": 0.05, "Y": 0.0, "Mo": 0.0}, "lowest_empty_state_shares": {"Si": 0.01, "O": 0.41, "Hf": 0.0, "Y": 0.01, "Mo": 0.56}, "threshold_shift_V": -1.078, "largest_force_left_eV_per_angstrom": 0.092, "dopants": {"Mo": {"effective_coordination_number": 3.9, "oxygen_bond_angstrom": 1.796, "share_of_its_oxygens_on_Si": 0.44, "share_of_its_oxygens_on_Hf": 0.11}, "Y": {"effective_coordination_number": 5.15, "oxygen_bond_angstrom": 2.236, "share_of_its_oxygens_on_Si": 0.33, "share_of_its_oxygens_on_Hf": 0.52}}, "Si_O_Si_bridges": 42, "oxygens_on_one_Si": 12, "O_O_bonds": 0}, "structure_from_the_learned_potentials": {"cell_angstrom": [10.5, 10.5, 30.0], "elements": "Si Si Si O O Si O Si O O O O O Si O Si O Si O O O Si O O Si O O O O O Si Si Si O Si Si O Si O O O O Si O Si O O O O O Si Si O O O Si Si O O O Si O O Si O O O O O O O O O O Hf O Hf Hf Hf O O Hf O O O O O O Hf Hf O Hf Hf O O Hf Hf O O Hf Hf Hf O O O Hf O Hf O Hf Hf O O O O O Hf O O Hf O O O O O O O O O O Hf O O O O O Hf O O Hf O O O Hf O Y O O Y O O O Y O Mo Y O Mo Y O Y O O O O O O", "tags": "01111111100001010101110111110010001100111110011111000000000100001001011121112222112112211221212212122121211122121112112211112121121122212122222111111111111111111111111", "positions_angstrom": [[6.223, 4.49, 6.71], [7.52, 4.093, 9.6], [7.705, 2.903, 12.345], [2.166, 1.49, 11.648], [6.874, 9.823, 13.15], [0.859, 5.492, 11.318], [0.893, 4.636, 9.926], [8.861, 3.976, 14.909], [9.81, 5.678, 11.826], [4.187, 0.811, 6.059], [7.568, 8.087, 6.161], [6.368, 3.982, 8.238], [7.666, 4.291, 5.962], [3.726, 8.448, 13.99], [9.73, 7.758, 7.642], [3.729, 1.617, 11.828], [4.166, 2.169, 8.254], [6.01, 0.632, 13.664], [9.373, 4.705, 7.896], [8.044, 4.065, 13.476], [1.195, 0.182, 13.872], [0.916, 9.14, 13.363], [4.89, 8.663, 6.514], [10.363, 8.414, 14.301], [6.435, 8.61, 12.159], [7.798, 5.68, 10.023], [7.537, 7.388, 12.046], [6.35, 9.28, 10.687], [3.679, 10.112, 8.353], [10.27, 10.38, 7.37], [6.907, 9.433, 9.154], [9.988, 9.17, 8.384], [6.169, 7.696, 6.97], [6.127, 0.39, 8.535], [8.628, 6.592, 11.075], [3.024, 3.944, 13.167], [9.416, 6.224, 5.613], [9.2, 7.764, 6.107], [9.022, 3.347, 9.675], [1.668, 4.572, 12.429], [2.321, 8.281, 13.265], [9.635, 7.652, 10.334], [0.659, 8.265, 10.501], [8.571, 9.499, 9.061], [10.389, 3.931, 8.909], [3.96, 7.427, 15.234], [9.017, 2.045, 12.069], [6.918, 3.451, 10.994], [1.529, 6.93, 10.917], [8.057, 3.202, 16.139], [9.216, 4.729, 6.266], [3.746, 9.859, 6.733], [6.428, 7.874, 8.594], [5.076, 3.48, 6.104], [2.205, 9.547, 6.192], [0.645, 10.102, 6.036], [0.906, 2.618, 6.367], [0.977, 9.071, 9.004], [0.717, 1.18, 5.565], [4.028, 3.218, 12.139], [3.995, 2.358, 6.633], [5.842, 6.102, 6.672], [2.51, 2.918, 6.241], [4.596, 0.791, 9.016], [4.554, 1.016, 10.587], [0.59, 2.769, 7.987], [10.373, 3.712, 5.69], [0.566, 9.283, 11.753], [10.183, 8.895, 5.341], [4.976, 8.236, 12.919], [4.416, 0.789, 13.136], [3.477, 9.83, 14.928], [9.829, 4.615, 22.836], [6.362, 3.595, 18.738], [6.306, 2.057, 20.44], [6.394, 6.113, 19.085], [1.08, 0.48, 23.129], [6.329, 8.388, 24.226], [2.825, 3.141, 24.229], [6.329, 9.862, 22.837], [8.224, 8.501, 20.587], [9.802, 2.114, 20.467], [6.329, 1.889, 22.644], [1.013, 0.751, 21.062], [9.67, 6.033, 18.918], [4.577, 1.845, 24.602], [1.079, 1.85, 24.602], [4.619, 0.737, 21.009], [4.512, 9.988, 19.194], [9.829, 3.143, 24.229], [2.83, 9.865, 22.843], [9.895, 7.35, 20.499], [6.326, 3.14, 24.228], [6.426, 6.639, 15.217], [1.079, 7.098, 24.602], [9.832, 8.392, 24.23], [8.064, 4.785, 19.342], [2.829, 1.892, 22.643], [1.118, 8.54, 20.952], [4.579, 0.478, 23.128], [4.577, 5.726, 23.122], [8.365, 9.796, 18.826], [6.332, 7.138, 22.64], [4.533, 5.975, 20.992], [8.075, 1.845, 24.6], [3.16, 7.443, 17.288], [9.688, 3.404, 18.667], [2.886, 2.216, 20.482], [8.08, 7.095, 24.595], [1.078, 5.731, 23.126], [6.428, 7.538, 20.509], [1.075, 4.292, 24.655], [8.043, 0.744, 20.663], [1.052, 3.198, 20.585], [10.138, 8.724, 18.895], [4.578, 4.286, 24.65], [1.142, 9.983, 19.519], [1.122, 6.004, 20.908], [9.835, 1.894, 22.645], [2.83, 8.39, 24.228], [4.577, 8.512, 20.646], [4.683, 3.308, 20.758], [8.275, 8.586, 17.049], [3.791, 5.132, 13.953], [8.077, 4.287, 24.651], [8.121, 5.989, 21.002], [9.831, 9.864, 22.842], [4.495, 9.04, 17.326], [4.0, 1.726, 16.086], [6.328, 4.612, 22.836], [2.831, 7.383, 20.612], [10.124, 0.773, 18.89], [4.58, 7.093, 24.595], [2.828, 7.142, 22.642], [9.84, 7.144, 22.643], [3.025, 6.193, 18.948], [8.078, 5.727, 23.124], [1.375, 7.036, 16.793], [2.826, 4.614, 22.84], [8.079, 0.476, 23.129], [4.581, 9.535, 24.653], [8.078, 9.536, 24.654], [1.081, 9.54, 24.659], [4.654, 4.777, 19.325], [10.116, 2.896, 14.794], [0.436, 2.015, 12.858], [6.627, 1.991, 13.144], [6.433, 9.076, 18.987], [9.866, 7.335, 16.115], [2.774, 0.727, 19.108], [5.628, 1.126, 18.738], [6.118, 0.418, 15.264], [1.097, 4.767, 19.078], [1.463, 1.048, 16.35], [5.061, 5.546, 15.33], [6.27, 2.109, 16.85], [3.02, 3.598, 18.902], [2.725, 1.038, 15.154], [6.359, 8.909, 16.263], [4.425, 5.678, 17.022], [9.723, 1.958, 16.935], [5.662, 3.941, 15.469], [9.305, 5.415, 15.444], [2.413, 2.728, 14.146], [8.072, 3.294, 20.701], [7.965, 0.762, 17.418], [2.646, 8.687, 18.915]]}, "structure_after_r2SCAN": {"cell_angstrom": [10.5, 10.5, 30.0], "elements": "Si Si Si O O Si O Si O O O O O Si O Si O Si O O O Si O O Si O O O O O Si Si Si O Si Si O Si O O O O Si O Si O O O O O Si Si O O O Si Si O O O Si O O Si O O O O O O O O O O Hf O Hf Hf Hf O O Hf O O O O O O Hf Hf O Hf Hf O O Hf Hf O O Hf Hf Hf O O O Hf O Hf O Hf Hf O O O O O Hf O O Hf O O O O O O O O O O Hf O O O O O Hf O O Hf O O O Hf O Y O O Y O O O Y O Mo Y O Mo Y O Y O O O O O O", "tags": "01111111100001010101110111110010001100111110011111000000000100001001011121112222112112211221212212122121211122121112112211112121121122212122222111111111111111111111111", "positions_angstrom": [[6.223, 4.49, 6.71], [7.53, 4.085, 9.559], [7.802, 2.822, 12.207], [2.24, 1.481, 11.467], [6.78, 9.645, 13.186], [0.883, 5.502, 11.274], [0.912, 4.655, 9.88], [9.071, 4.03, 14.702], [9.834, 5.681, 11.774], [4.187, 0.811, 6.059], [7.568, 8.087, 6.161], [6.368, 3.982, 8.238], [7.666, 4.291, 5.962], [3.776, 8.374, 13.819], [9.73, 7.758, 7.642], [3.781, 1.645, 11.746], [4.166, 2.169, 8.254], [6.04, 0.598, 13.563], [9.373, 4.705, 7.896], [8.166, 3.985, 13.315], [1.353, 0.167, 13.748], [0.96, 9.123, 13.353], [4.89, 8.663, 6.514], [10.416, 8.504, 14.361], [6.401, 8.536, 12.038], [7.821, 5.666, 9.966], [7.526, 7.351, 11.948], [6.401, 9.338, 10.653], [3.679, 10.112, 8.353], [10.27, 10.38, 7.37], [6.917, 9.453, 9.12], [9.988, 9.17, 8.384], [6.169, 7.696, 6.97], [6.127, 0.39, 8.535], [8.651, 6.573, 11.017], [3.056, 3.935, 13.05], [9.416, 6.224, 5.613], [9.2, 7.764, 6.107], [9.038, 3.343, 9.663], [1.694, 4.561, 12.346], [2.312, 8.187, 13.238], [9.65, 7.651, 10.297], [0.671, 8.262, 10.488], [8.571, 9.499, 9.061], [10.389, 3.931, 8.909], [4.241, 7.352, 14.973], [9.089, 1.935, 11.905], [6.939, 3.414, 10.926], [1.554, 6.937, 10.876], [8.324, 3.324, 15.992], [9.216, 4.729, 6.266], [3.746, 9.859, 6.733], [6.428, 7.874, 8.594], [5.076, 3.48, 6.104], [2.205, 9.547, 6.192], [0.645, 10.102, 6.036], [0.906, 2.618, 6.367], [0.977, 9.071, 9.004], [0.717, 1.18, 5.565], [4.069, 3.242, 12.0], [3.995, 2.358, 6.633], [5.842, 6.102, 6.672], [2.51, 2.918, 6.241], [4.596, 0.791, 9.016], [4.658, 0.993, 10.58], [0.59, 2.769, 7.987], [10.373, 3.712, 5.69], [0.564, 9.266, 11.746], [10.183, 8.895, 5.341], [4.884, 8.181, 12.601], [4.431, 0.838, 13.095], [3.622, 9.74, 14.791], [10.228, 4.58, 22.461], [6.733, 3.58, 18.432], [6.688, 2.021, 20.104], [6.78, 6.118, 18.738], [1.479, 0.445, 22.754], [6.728, 8.353, 23.851], [3.224, 3.107, 23.853], [6.728, 9.827, 22.461], [8.671, 8.462, 20.234], [10.184, 2.103, 20.131], [6.727, 1.855, 22.268], [1.417, 0.718, 20.677], [10.025, 6.035, 18.445], [4.976, 1.81, 24.226], [1.478, 1.815, 24.226], [4.998, 0.698, 20.648], [4.894, 9.936, 18.848], [10.227, 3.109, 23.853], [3.229, 9.83, 22.467], [10.286, 7.313, 20.097], [6.724, 3.106, 23.852], [6.648, 6.513, 14.738], [1.478, 7.063, 24.226], [10.231, 8.358, 23.855], [8.437, 4.755, 18.97], [3.228, 1.857, 22.268], [1.475, 8.524, 20.531], [4.977, 0.443, 22.752], [4.975, 5.692, 22.746], [8.698, 9.787, 18.484], [6.731, 7.104, 22.264], [4.938, 5.956, 20.644], [8.473, 1.81, 24.224], [3.548, 7.359, 16.998], [10.076, 3.397, 18.35], [3.276, 2.169, 20.115], [8.478, 7.06, 24.22], [1.477, 5.696, 22.75], [6.808, 7.537, 20.177], [1.474, 4.257, 24.279], [8.428, 0.734, 20.345], [1.45, 3.168, 20.21], [10.512, 8.684, 18.404], [4.976, 4.251, 24.274], [1.503, 9.976, 19.11], [1.486, 5.97, 20.516], [10.234, 1.859, 22.269], [3.228, 8.356, 23.853], [4.904, 8.469, 20.306], [5.062, 3.273, 20.431], [8.401, 8.52, 16.817], [3.831, 5.12, 13.811], [8.476, 4.253, 24.275], [8.558, 5.953, 20.614], [10.23, 9.83, 22.466], [5.05, 8.844, 17.047], [4.185, 1.718, 15.882], [6.727, 4.577, 22.461], [3.195, 7.365, 20.255], [10.449, 0.748, 18.566], [4.979, 7.058, 24.22], [3.226, 7.107, 22.266], [10.238, 7.109, 22.267], [3.426, 6.14, 18.634], [8.476, 5.692, 22.748], [1.769, 6.878, 16.528], [3.224, 4.579, 22.464], [8.477, 0.442, 22.753], [4.98, 9.5, 24.278], [8.476, 9.502, 24.278], [1.48, 9.505, 24.283], [5.047, 4.742, 19.016], [10.301, 2.924, 14.54], [0.516, 1.921, 12.681], [6.722, 1.857, 12.93], [6.811, 9.19, 18.925], [10.161, 7.254, 16.198], [3.151, 0.689, 18.735], [5.958, 1.125, 18.405], [6.254, 0.452, 15.139], [1.506, 4.721, 18.692], [1.674, 0.988, 16.202], [5.301, 5.422, 14.998], [6.561, 2.127, 16.588], [3.426, 3.556, 18.545], [2.917, 1.004, 14.985], [6.682, 8.789, 15.683], [4.824, 5.562, 16.723], [10.012, 1.963, 16.65], [5.882, 3.806, 14.996], [9.556, 5.484, 15.142], [2.507, 2.686, 14.001], [8.454, 3.28, 20.346], [8.297, 0.769, 17.087], [3.019, 8.668, 18.511]]}, "run_times": ["melt and quench of 2 cells with the learned potential PET-MAD, 64 runs (167 atoms): 3,238 to 5,527 s each on 4 vCPUs (AMD EPYC, Intel Xeon).", "r²SCAN relaxation, 128 runs (167 atoms): 131 to 953 s each on 16 vCPUs (AMD EPYC, Intel Xeon).", "HSE06 single point, 4 runs (167 atoms): 482 to 805 s each on 16 vCPUs (AMD EPYC, Intel Xeon)."]}